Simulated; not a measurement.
{"formula": "Ba2SrPd9", "space_group": "R-3m", "property": "Bader charges", "method": {"name": "r²SCAN, with Bader's analysis of the density", "program": "our DFT code", "known_error": "In our tests on over 100 crystals, our DFT code's and VASP's mean charges of an element differed by 0.01 e in the median, and by about 0.3 e at most, in perchlorates, where our DFT code's match a calculation with all the electrons."}, "notes": ["Sites are numbered by element in the order of the structure's list, and are given only where an element's atoms differ by 0.05 e or more.", "A Bader charge is not an oxidation state: in a salt it's usually smaller, and in an alloy it also counts how the atoms share the space.", "Our own script averages the atoms' charges, and gives any maximum of the density on a bond between two like atoms of a non-metal or metalloid to those atoms.", "Electrons between the atoms, as in an electride, count as an atom's unless the density has a maximum there."], "caution": "The crystal's structure or ground state is in some doubt; see the notes after the results.", "values": {"mean_charges_e": {"Ba": 1.17, "Sr": 1.44, "Pd": -0.42}, "charges_of_unlike_sites_e": {"Pd1": -0.55, "Pd2": -0.31, "Pd3": -0.43}, "mean_basin_volumes_Å3": {"Ba": 22.9, "Sr": 18.2, "Pd": 19.6}}, "structure": {"cell": {"a": 5.52, "c": 27.337}, "sites": [["Ba", "6c", 0, 0, 0.1394], ["Sr", "3a", 0, 0, 0], ["Pd", "3b", 0, 0, 0.5], ["Pd", "6c", 0, 0, 0.3325], ["Pd", "18h", 0.1666, 0.8334, 0.2523]], "relaxed_in": "r²SCAN", "starting_structure": "a calculated one from the Alexandria database"}, "ground_state": {"method": "r²SCAN", "program": "our DFT code", "energy_above_hull_meV_per_atom": 13, "magnetic_order": "ferromagnetic", "kind_of_order_is_decided_in_this_method": false}, "notes_on_the_results": {"notes": ["The remaining notes are on the crystal's structure and ground state.", "The magnetic order is undecided, since the lowest states are too close to rank with confidence. DFT often gives a metal weak moments that the real one lacks, so this one's may not be real."]}, "run_times": {"this_property": ["Our DFT code, r²SCAN single point with Bader charges (12 atoms, 392 k-points, spin-polarised): 46 s on 16 vCPUs (AMD EPYC)."]}}